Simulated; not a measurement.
{"formula": "MnCo2CuN", "space_group": "P4/mmm", "property": "electric field gradients and quadrupole couplings", "method": {"name": "r²SCAN", "program": "dft", "known_error": "In our tests on 74 crystals, none a known magnet or with a U, 83 quadrupole couplings lay typically 10% from the measured ones, but small ones can be far off, and in four salts with nearly degenerate d orbitals Fe's Mössbauer splittings were mostly 1.6 to 3 times too large."}, "notes": ["The gradients are for atoms at rest. Vzz is the tensor's principal value of largest size. A coupling is the size of eQVzz/h, for the isotope's tabulated quadrupole moment Q (Stone, IAEA, INDC(NDS)-0833, 2021).", "The gradients are those of the magnetic state, whose order, uneven filling of the orbitals or slight distortion can give a site a gradient or an asymmetry that the structure's symmetry forbids. Where it makes a site's atoms differ, the largest is given. An NQR line leaves out the hyperfine field of that order, which would split it.", "The remaining notes are on the crystal's structure and ground state.", "r²SCAN can give a metal moments that are too large, or that the real one lacks, and can choose the wrong order.", "r²SCAN puts the magnetic metals Cr, Fe and Co too low in energy beside many of their compounds, so this crystal's energy above the hull may be too high."], "caution": "Some of these results are doubtful; see the notes after them.", "structure": {"cell": {"a": 3.728, "c": 3.893}, "sites": [["Mn", "1a", 0, 0, 0], ["Co", "2e", 0, 0.5, 0.5], ["Cu", "1c", 0.5, 0.5, 0], ["N", "1b", 0, 0, 0.5]], "relaxed_in": "r²SCAN", "starting_structure": "a calculated one from the Alexandria database"}, "values": {"sites": {"Mn": {"Vzz_1e21_V_per_m2": -6.54, "asymmetry": 0.0, "isotope": "55Mn", "quadrupole_coupling_size_MHz": 52.2, "highest_NQR_line_MHz": 15.7}, "Co": {"Vzz_1e21_V_per_m2": -5.03, "asymmetry": 0.69, "isotope": "59Co", "quadrupole_coupling_size_MHz": 51.1, "highest_NQR_line_MHz": 10.4}, "Cu": {"Vzz_1e21_V_per_m2": 0.22, "asymmetry": 0.0, "Vzz_axis": "along c", "isotope": "63Cu", "quadrupole_coupling_size_MHz": 1.16, "highest_NQR_line_MHz": 0.579}, "N": {"Vzz_1e21_V_per_m2": -0.56, "asymmetry": 0.0, "isotope": "14N", "quadrupole_coupling_size_MHz": 0.277, "highest_NQR_line_MHz": 0.207}}}, "ground_state": {"method": "r²SCAN", "program": "dft", "energy_above_hull_meV_per_atom": 136, "magnetic_order": "ferromagnetic"}, "notes_on_the_results": {"notes": ["At Cu, a coarser mesh of k-points changes the gradient by 6%.", "By Löwdin's projections, Cu's d orbitals hold 9.75 electrons, and dxy + dx²−y² − (dxz + dyz)/2 − dz² is 0.00, with z along the axis of Vzz. These counts move charge from anions to cations, so they compare only between sites with like neighbours, and to about 0.03 electron. A positive imbalance makes Vzz more positive, but uneven p orbitals, which aren't counted, often outweigh it.", "At Mn, Co and N, a coarser mesh of k-points may change the gradient by up to a quarter, or by 0.04 × 10²¹ V/m² where it is small."]}, "run_times": {"this_property": ["r²SCAN single point with electric field gradients (5 atoms, 7,168 k-points, spin-polarised): 43 s on 16 vCPUs (AMD EPYC).", "r²SCAN single point with electric field gradients (5 atoms, 3,380 k-points, spin-polarised): 47 s on 4 vCPUs (AMD EPYC).", "r²SCAN single point (5 atoms, 1,568 k-points, spin-polarised): 74 s on 4 vCPUs (Intel Xeon).", "Together these used 20 vCPU-minutes."]}}